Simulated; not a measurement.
{"formula": "C5H6S4", "space_group": "C2/c", "property": "band gap", "method": {"name": "HSE06, without phonons or spin–orbit coupling, but for the values that name the coupling", "program": "dft", "known_error": ""}, "notes": ["HSE06's band edges were sought on its k-mesh, at points where the ground state's bands lie at or near their edges, and where its own levels pointed to a narrower gap. So a place that symmetry doesn't fix is usually taken from those bands, and is only rough.", "Coordinates of k are in the reciprocal axes of the conventional cell."], "structure": {"cell": {"a": 15.501, "b": 7.52, "c": 13.342, "beta": 96.29}, "sites": [["C", "8f", 0.0016, 0.2322, 0.4477], ["C", "8f", 0.0703, 0.1997, 0.1366], ["C", "8f", 0.1524, 0.4037, 0.5151], ["C", "8f", 0.2222, 0.0204, 0.8864], ["C", "8f", 0.2263, 0.4926, 0.0207], ["H", "8f", 0.0242, 0.2936, 0.9877], ["H", "8f", 0.0487, 0.12, 0.1974], ["H", "8f", 0.0345, 0.1079, 0.4709], ["H", "8f", 0.0981, 0.3237, 0.168], ["H", "8f", 0.1218, 0.1259, 0.1053], ["H", "8f", 0.2569, 0.0802, 0.0445], ["S", "8f", 0.0831, 0.3803, 0.406], ["S", "8f", 0.1305, 0.1369, 0.8567], ["S", "8f", 0.1304, 0.2958, 0.6245], ["S", "8f", 0.2381, 0.3988, 0.7096]], "relaxed_in": "r²SCAN+rVV10", "starting_structure": "a measured one from the Crystallography Open Database"}, "values": {"band_gap_eV": 2.98, "gap_type": "indirect", "valence_top_at": "zone-boundary point k = (0.5, 0.5, −0.5)", "conduction_bottom_at": "zone-boundary point k = (1, 0, 0)", "least_direct_gap_eV": 3.01, "least_direct_gap_at": "near k = (1, 0.16, 0)", "band_gap_with_spin_orbit_eV": 2.97}, "ground_state": {"method": "r²SCAN+rVV10", "program": "dft", "energy_above_hull_meV_per_atom": 136, "band_gap_eV": 2.35, "magnetic_order": "none"}, "notes_on_the_results": {"notes": ["The gap with spin–orbit coupling is HSE06's, less the 0.01 eV that the coupling takes from the gap in r²SCAN on this structure.", "The remaining notes are on the crystal's structure and ground state.", "Its volume ends 6% smaller and its cell's c ends 7% shorter than in the measured structure from which it began. The calculation leaves out thermal and zero-point expansion."]}, "run_times": {"this_property": ["HSE06 single point with band energies (60 atoms, 18 k-points, bands at 6 k-points): 33 s on 32 vCPUs (Intel Xeon).", "r²SCAN single point, 2 runs (60 atoms): 8 s (18 k-points) and 19 s (64 k-points) on 16 vCPUs.", "r²SCAN single point with band energies, 3 runs (60 atoms, 18 k-points): from 7 s (bands at 15 k-points) to 34 s (bands at 50 k-points) on 16 vCPUs, summing to 66 s.", "r²SCAN+SOC single point with band energies (60 atoms, 18 k-points, with a search for the band edges over many further k-points): 39 s on 16 vCPUs (Intel Xeon).", "Together these used 53 vCPU-minutes.", "Of these, the runs added for a study of the band edges with spin–orbit coupling (methods run: r²SCAN, r²SCAN+SOC) used 35 vCPU-minutes.", "A calculation may also rest on runs that weren't added for it."]}}